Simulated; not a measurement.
{"formula": "Cs2S", "space_group": "Pnma", "property": "large polarons", "method": {"name": "r²SCAN+rVV10, by Fröhlich's model and Feynman's solution of it, from the band masses, the Born charges and the vibrations at Γ, with the response to a field in r²SCAN", "program": "dft", "known_error": "In our tests on six simple semiconductors and halides, the electrons' coupling lay within 20% of the value that follows from measurements in five (listed by Devreese, arXiv:cond-mat/0004497) and was half of it in CuCl (whose measured phonon we took from memory), and holes, edges of d or f bands and compounds of Pb, Bi or Po weren't tested."}, "notes": ["Masses are in electron masses, at the polar phonons' energy from each band edge, and α is the Fröhlich coupling. The model leaves out short-range forces, which can trap a carrier whatever its α.", "Here k is in the reciprocal vectors of the cell that is given.", "The remaining notes are on the crystal's structure and ground state.", "The gap in r²SCAN+rVV10 is typically 20 to 30% too narrow, by our tests."], "structure": {"cell": {"a": 8.416, "b": 5.356, "c": 10.377}, "sites": [["Cs", "4c", 0.0268, 0.25, 0.1769], ["Cs", "4c", 0.1495, 0.25, 0.5731], ["S", "4c", 0.2419, 0.25, 0.8897]], "relaxed_in": "r²SCAN+rVV10", "starting_structure": "a measured one from the Crystallography Open Database"}, "values": {"electron_frohlich_coupling": 2.28, "electron_polaron_binding_meV": 53, "electron_polaron_mass_m_e": 0.52, "hole_frohlich_coupling": null, "hole_polaron_binding_meV": null, "hole_polaron_mass_m_e": null, "mean_longitudinal_polar_phonon_meV": 22}, "ground_state": {"method": "r²SCAN+rVV10", "program": "dft", "energy_above_hull_meV_per_atom": 0, "magnetic_order": "none"}, "notes_on_the_results": {"notes": ["ε∞ is 3.76 and ε₀ is 9.25, and 1/ε∞ − 1/ε₀, as a mean over directions, is 0.158. The longitudinal polar modes that screen most lie between 18 and 26 meV.", "Electrons, at Γ: the conductivity mass is 0.33, and α uses ⟨√m⟩² = 0.33. Summed over the polar modes, α is 2.28, and with a mean phonon of 22 meV the length √(ħ/2mω) is 22.6 Å. The polaron is bound by 52.6 meV, and its mass is 0.52.", "Holes, at a point near k = (0, 0.43, 0): the conductivity mass is 1.9, and α uses ⟨√m⟩² = 1.9. Summed over the polar modes, α is 5.46, and with a mean phonon of 22 meV the length √(ħ/2mω) is 9.5 Å. The polaron is bound by 133 meV, and its mass is 10. With the band's anisotropy, the coupling is taken to add to the polaron's mass as α = 5.62 would in a round band. The polaron's mass is unsure, since at so strong a coupling it rises steeply with any error in α, and the carrier may trap itself. None of these numbers for the holes counts as a value, since in r²SCAN+rVV10 another valley at Γ, or a flat stretch of the band, lies within 0.05 eV of their edge, and the model leaves that out."]}, "run_times": {"this_property": ["r²SCAN+rVV10 finite-difference Γ-point phonons with their ground state (12 atoms, 36 k-points): 36 s on 16 vCPUs (AMD EPYC).", "r²SCAN DFPT permittivity and Born charges with their ground state (12 atoms, 36 k-points, further k-points of its own for the field's response): 14 s on 16 vCPUs (AMD EPYC).", "r²SCAN+rVV10 single point with band energies, 2 runs (12 atoms, 24 k-points): 11 s (bands at 56 k-points) and 11 s (bands at 98 k-points) on 16 vCPUs (AMD EPYC).", "r²SCAN+rVV10 single point with band energies, 2 runs (12 atoms, 24 k-points, bands at 4 k-points): 10 s each on 4 vCPUs (AMD EPYC).", "Together these used 21 vCPU-minutes."]}}